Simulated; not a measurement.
{"series": "Films of TiN(001) between two crystals of RuAl(110)", "what_changes": "the film's thickness", "about": "These values are gathered from the members' own records, and the series may have further members that aren't given here. A pair of members is compared in the methods that have both. The methods disagree on it if two put it in opposite orders, each by more than any stated margin, and it's otherwise too close to tell if one is within that margin. Signs are counted likewise. A percentage is null where the mean size is within the margin. Agreement between methods doesn't show that they're right.", "quantities": [{"quantity": "the specific resistance at 300 K, in fΩ m²", "methods_and_checks": ["Landauer transmission at zero bias between perfect leads, by plane-wave DFT, with every method on one structure. The value is 1/G − (1/G₁ + 1/G₂)/2, where G₁ and G₂ are the ballistic conductances of the two leads alone. This method missed its lab check. On sharp joins of 27 pairs of elemental metals, the main method differed from the resistances measured in cold, mostly sputtered multilayers by a factor of 1.8 on average, with 16 too high, and several off by over threefold. A magnet counted by a quarter of the sum of its two spins' resistances. Without the 4 pairs that mix most in those samples the mean factor was 1.6. Where two pairs' measurements differ by over 75%, it ordered them rightly 83% of the time. Through a layer of h-BN it was many orders of magnitude under the one measurement, whose transferred sheet may not have been in clean contact. We found no usable measurement for a conducting liner, a residue or a compound's join."], "members": [{"member": "4 atomic planes of TiN(001)", "note": "7:10:7 cells of RuAl:TiN:RuAl, with their closest rows of metal atoms 9° apart and strains of up to 0.9%. Other forms, in r²SCAN: 4.31 (0.01 J/m² higher).", "r²SCAN": 4.63, "PBEsol": 4.19, "LAK": 4.96}, {"member": "6 atomic planes of TiN(001)", "note": "7:10:7 cells of RuAl:TiN:RuAl, with their closest rows of metal atoms 9° apart and strains of up to 0.9%. Other forms, in r²SCAN: 4.37 (0.01 J/m² higher).", "r²SCAN": 4.55, "PBEsol": 4.19, "LAK": 4.73}], "agreement": {"margin": 0.02, "all methods": {"on_each_member's_sign": {"agree": 2, "disagree": 0}, "on_each_pair's_order": {"agree": 0, "disagree": 0, "too_close_to_tell": 1}}, "PBEsol against r²SCAN": {"on_each_member's_sign": {"agree": 2, "disagree": 0}, "on_each_pair's_order": {"agree": 0, "disagree": 0, "too_close_to_tell": 1}, "mean_difference": -0.4, "mean_absolute_difference_as_percent_of_the_mean_size": 8.7, "mean_absolute_difference_in_changes_between_members_as_percent_of_their_mean_size": 100.0}, "LAK against r²SCAN": {"on_each_member's_sign": {"agree": 2, "disagree": 0}, "on_each_pair's_order": {"agree": 1, "disagree": 0}, "mean_difference": 0.255, "mean_absolute_difference_as_percent_of_the_mean_size": 5.6, "mean_absolute_difference_in_changes_between_members_as_percent_of_their_mean_size": 187.5}}}, {"quantity": "the work of adhesion (the least, where several interfaces were parted), in J/m²", "methods_and_checks": ["Plane-wave DFT, at 0 K, with the other methods as single points. Works of adhesion missed our lab check, on 12 similar pairs, nearly all with Cu. Clean cells at 0 K differed from the measurements, most of which were made hot, by 99% of their size on average (10 too high)."], "members": [{"member": "4 atomic planes of TiN(001)", "note": "7:10:7 cells of RuAl:TiN:RuAl, with their closest rows of metal atoms 9° apart and strains of up to 0.9%.", "r²SCAN": 2.17, "PBEsol": 2.25, "RPBE": 1.53}, {"member": "6 atomic planes of TiN(001)", "note": "7:10:7 cells of RuAl:TiN:RuAl, with their closest rows of metal atoms 9° apart and strains of up to 0.9%.", "r²SCAN": 2.22, "PBEsol": 2.25, "RPBE": 1.56}], "agreement": {"margin": 0.05, "all methods": {"on_each_member's_sign": {"agree": 2, "disagree": 0}, "on_each_pair's_order": {"agree": 0, "disagree": 0, "too_close_to_tell": 1}}, "PBEsol against r²SCAN": {"on_each_member's_sign": {"agree": 2, "disagree": 0}, "on_each_pair's_order": {"agree": 0, "disagree": 0, "too_close_to_tell": 1}, "mean_difference": 0.055, "mean_absolute_difference_as_percent_of_the_mean_size": 2.5, "mean_absolute_difference_in_changes_between_members_as_percent_of_their_mean_size": 100.0}, "RPBE against r²SCAN": {"on_each_member's_sign": {"agree": 2, "disagree": 0}, "on_each_pair's_order": {"agree": 0, "disagree": 0, "too_close_to_tell": 1}, "mean_difference": -0.65, "mean_absolute_difference_as_percent_of_the_mean_size": 29.6, "mean_absolute_difference_in_changes_between_members_as_percent_of_their_mean_size": 40.0}}}]}